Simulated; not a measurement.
{"formula": "Ba3P3O10Cl", "space_group": "Pca2_1", "property": "an insulator's quasiparticle gap, as photoemission measures it", "method": {"name": "G₀W₀, starting from the crystal as relaxed in r²SCAN", "program": "dft", "settings": {"start": "PBE"}, "as_run": ["G₀W₀ from PBE, by the DFT code, on the structure that r²SCAN relaxed in the DFT code, with the screening's full dependence on frequency and without spin–orbit coupling or phonons."], "by_quantity": ["band gap, least direct gap: G₀W₀ from PBE"], "in_general": "One step of many-body perturbation theory corrects a starting functional's band edges for screened exchange and correlation. Excitons, phonons and spin–orbit coupling, which usually lower absorption edges, are left out. Started from r²SCAN it averaged 0.1 eV above 24 simple solids' measured gaps, and started from HSE06 0.3, scattering by 0.2. From r²SCAN, shallow filled d levels left gaps too narrow, by 1.4 eV in CuCl and 0.5 in ZnO, probably partly because our basis is incomplete. The DFT code calculates the quasiparticle levels. Our own scripts extrapolate them in plane waves and k-points, interpolate the corrections onto the crystal's denser bands, and for heavy atoms may estimate spin–orbit coupling from its effect in r²SCAN.", "caveats": ["One step of GW depends on its start. From PBE it usually leaves gaps too narrow, most with shallow filled d levels, or where it more than doubles PBE's gap."]}, "notes": ["G₀W₀ from PBE, by the DFT code, on the structure that r²SCAN relaxed in the DFT code, with the screening's full dependence on frequency and without spin–orbit coupling or phonons."], "values": {"band_gap_by_G₀W₀_from_PBE_in_eV": 8.15, "least_direct_gap_by_G₀W₀_from_PBE_in_eV": 8.15, "excess_of_the_least_direct_gap_over_the_band_gap_by_G₀W₀_from_PBE_in_eV": 0}, "structure": {"cell": {"a": 14.265, "b": 5.607, "c": 14.203}, "sites": [["Ba", "4a", 0.0582, 0.0126, 0], ["Ba", "4a", 0.1838, 0.5013, 0.4265], ["Ba", "4a", 0.2027, 0.9981, 0.7127], ["P", "4a", 0.0327, 0.4997, 0.6537], ["P", "4a", 0.0833, 0.5132, 0.8605], ["P", "4a", 0.1789, 0.4904, 0.1306], ["O", "4a", 0.0085, 0.5159, 0.9361], ["O", "4a", 0.0243, 0.5377, 0.7637], ["O", "4a", 0.0484, 0.2415, 0.6315], ["O", "4a", 0.0686, 0.4099, 0.1247], ["O", "4a", 0.0988, 0.6769, 0.6103], ["O", "4a", 0.1381, 0.2809, 0.8577], ["O", "4a", 0.1469, 0.731, 0.8652], ["O", "4a", 0.1864, 0.7347, 0.0854], ["O", "4a", 0.2096, 0.4855, 0.2322], ["O", "4a", 0.2219, 0.2904, 0.072], ["Cl", "4a", 0.1204, 0.9979, 0.3605]], "relaxed_in": "r²SCAN", "starting_structure": "a measured one from the Crystallography Open Database"}, "notes_on_the_results": {"notes": ["Band gap by G₀W₀: 8.15 eV, direct, at Γ.", "In PBE, G₀W₀'s two edge states lie 5.43 eV apart. With bare exact exchange in place of PBE's exchange and correlation they would lie 15.2 eV apart, so screening takes back 7.1 eV. The quasiparticles' weights Z are 0.79 at the top and 0.86 at the bottom.", "Convergence: 6 k-points, with the screening and the empty bands cut off at 100 eV, give an unconverged 7.56 eV. Extrapolating the mesh, from 3 and 6 points, changes that by −0.01 eV. Extrapolating the basis, by runs with harder PAW files and cutoffs of up to 220 eV on a coarser mesh, and by a remainder that is fitted to higher cutoffs in small cells, changes it by +0.59 eV. The numerical error is about ±0.10 eV, mostly from the basis.", "Spin–orbit coupling changes r²SCAN's gap by under 0.02 eV."], "on_the_method": {"caveats": ["The numerical error is about ±0.10 eV, mostly from the basis."], "uncertainty_of_the_calculation": {"band gap": "0.1 eV"}}}, "run_times": {"this_calculation": ["G₀W₀@PBE quasiparticle energies with their ground state, 5 runs (68 atoms): from 12 min (2 k-points, 2,999 bands, 105 eV screening cutoff) to 95 min (2 k-points, 8,641 bands, 220 eV screening cutoff) on 60 vCPUs (AMD EPYC), summing to 3.2 h.", "G₀W₀@PBE quasiparticle energies with their ground state (68 atoms, 2 k-points, 2,803 bands, 100 eV screening cutoff): 21 min on 16 vCPUs (Intel Xeon).", "G₀W₀@PBE quasiparticle energies with their ground state, out of memory (68 atoms, 2 k-points, 260 eV screening cutoff): 4 s on 60 vCPUs (AMD EPYC).", "r²SCAN single point with band energies (68 atoms, 8 k-points, bands at 2 k-points): 53 s on 16 vCPUs (Intel Xeon).", "r²SCAN+SOC single point with band energies (68 atoms, 8 k-points, with a search for the band edges over many further k-points): 4.4 min on 16 vCPUs (AMD EPYC).", "Together these used 196 vCPU-hours."]}}